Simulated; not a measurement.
{"formula": "EuBiSb", "space_group": "Cmcm", "property": "Mössbauer parameters", "of": {"nucleus": "121Sb"}, "method": {"name": "r²SCAN+rVV10", "program": "dft", "known_error": "In our tests its isomer shifts missed 16 measured ones by 0.5 mm/s on average, and its quadrupole couplings missed 83 measured ones of various elements, three of them Sb's, by 10% in the median."}, "notes": ["The parameters are for atoms at rest. Velocities are for the γ ray of 37.13 keV. The coupling is eQVzz, for the ground level's tabulated quadrupole moment Q of −543 mb (Stone, IAEA, INDC(NDS)-0833, 2021).", "The hyperfine field rests on the calculated magnetic order, leaves out its orbital and dipolar parts, and isn't given as a value. At Sb in Pd₂MnSb it was 15% too large (Phys. Rev. C 13, OSTI 7362589).", "The isomer shift is against InSb, from the density at the nucleus by a straight line that is fitted to the measured shifts of 16 sites. In our tests that line put InSb itself at +0.47 mm/s, and not at zero. How well it ranks similar crystals hasn't been tested.", "Spin–orbit coupling is left out, which can move the gradients at and beside Eu, Bi and Sb. In our tests it moved some heavy elements' by next to nothing, and Bi's in Bi₂Se₃ by over half.", "The gradients are those of the magnetic state, whose order, uneven filling of the orbitals or slight distortion can give a site a gradient or an asymmetry that the structure's symmetry forbids.", "The remaining notes are on the crystal's structure and ground state.", "r²SCAN can make the volume of a compound of divalent Eu 5% too small."], "caution": "The crystal's structure or ground state is in some doubt; see the notes after the results.", "values": {"sites": {"Sb": {"isomer_shift_mm_per_s": -1.13, "quadrupole_coupling_mm_per_s": 15.83, "Vzz_1e21_V_per_m2": -36.1, "asymmetry": 0.38, "Vzz_axis": "along a", "contact_hyperfine_field_T": null}}}, "structure": {"cell": {"a": 4.705, "b": 17.167, "c": 4.443}, "sites": [["Eu", "4c", 0, 0.0991, 0.25], ["Bi", "4c", 0, 0.7454, 0.25], ["Sb", "4c", 0, 0.4402, 0.25]], "relaxed_in": "r²SCAN+rVV10", "starting_structure": "a calculated one, made by putting other elements into a structure from the Materials Project or the Crystallography Open Database and relaxing it with the learned potential PET-OMat"}, "ground_state": {"method": "r²SCAN+rVV10", "program": "dft", "energy_above_hull_meV_per_atom": 0, "magnetic_order": "antiferromagnetic"}, "notes_on_the_results": {"notes": ["At Sb the calculation gives a contact hyperfine field of size 0.5 T.", "By Löwdin's projections, Sb's valence shell holds 1.59 s and 3.35 p electrons, of which the p orbital along the axis of Vzz holds 1.35 electrons, and the two across it 1.00 each on average. These counts move charge from anions to cations, so they compare only between sites with like neighbours, and to about 0.03 electron. In our tests such counts followed large changes of a gradient, but not always those of about 10%. In a few test crystals an s electron was worth about −19 mm/s of shift, and a p electron +1.", "The remaining notes are on the crystal's structure and ground state.", "r²SCAN puts europium's filled 4f states too high, which often closes a gap. In that functional the crystal's electrons nearly fill whole bands, so the real one may well be a semiconductor.", "r²SCAN+rVV10 can choose the wrong magnetic order in a metal."]}, "run_times": {"this_property": ["r²SCAN+rVV10 single point with electric field gradients, 2 runs (12 atoms, spin-polarised): 55 s (252 k-points) and 2.9 min (490 k-points) on 16 vCPUs (Intel Xeon).", "r²SCAN+rVV10 single point (12 atoms, 288 k-points, spin-polarised): 81 s on 16 vCPUs (Intel Xeon).", "Together these used 83 vCPU-minutes."]}}